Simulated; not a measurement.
{"formula": "Dy2Ru3Ga9", "space_group": "Cmcm", "property": "Bader charges", "method": {"name": "r²SCAN, with Bader's analysis of the density", "program": "our DFT code", "known_error": "In our tests on ten compounds of lanthanides with 4f in the core, our DFT code's charge on the lanthanide was 0.03 to 0.08 e higher than VASP's, and no other element's differed by more."}, "notes": ["Sites are numbered by element in the order of the structure's list, and are given only where an element's atoms differ by 0.05 e or more.", "A Bader charge is not an oxidation state: in a salt it's usually smaller, and in an alloy it also counts how the atoms share the space.", "Our own script averages the atoms' charges, and gives any maximum of the density on a bond between two like atoms of a non-metal or metalloid to those atoms.", "Electrons between the atoms, as in an electride, count as an atom's unless the density has a maximum there.", "The remaining notes are on the crystal's structure and ground state.", "Dy is calculated as trivalent, with its 4f electrons held in the core, so their moment and levels are left out. Its PAW file is pslibrary's, regenerated with an added f projector that was set by agreement with VASP."], "structure": {"cell": {"a": 12.746, "b": 7.498, "c": 9.663}, "sites": [["Dy", "8g", 0.1617, 0.1635, 0.25], ["Ru", "4a", 0, 0, 0], ["Ru", "8e", 0.3232, 0, 0], ["Ga", "4c", 0, 0.8665, 0.25], ["Ga", "8f", 0, 0.3397, 0.0626], ["Ga", "8g", 0.1072, 0.5538, 0.25], ["Ga", "16h", 0.1632, 0.1744, 0.5758]], "relaxed_in": "r²SCAN", "starting_structure": "a calculated one from the Materials Project"}, "values": {"mean_charges_e": {"Dy": 1.55, "Ru": -0.97, "Ga": -0.02}, "charges_of_unlike_sites_e": {"Ga1": -0.14, "Ga2": 0.06, "Ga3": -0.11, "Ga4": 0.02}, "mean_basin_volumes_Å3": {"Dy": 16.3, "Ru": 19.6, "Ga": 15.5}}, "ground_state": {"method": "r²SCAN", "program": "our DFT code", "energy_above_hull_meV_per_atom": 0, "magnetic_order_without_4f_moments": "none"}, "run_times": {"this_property": ["Our DFT code, r²SCAN single point with Bader charges (28 atoms, 192 k-points): 49 s on 16 vCPUs (AMD EPYC)."]}}